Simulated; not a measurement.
{"material": "amorphous SiO₂/largely crystalline HfO₂ with an oxide layer of 75% Be and 25% Ge", "family": "dipole layers between amorphous silica and largely crystalline hafnia", "design": {"dopant": "Be", "codopant": "Ge", "share": 25}, "added_cations_1e14_per_cm2": {"Be": 5.44, "Ge": 1.81}, "method": "Learned potentials made this structure. NEP89 quenched the two films, and PET-MAD relaxed them, and then, with every mass set to 25 u, melted the middle of the stack at 5000 K, held it at 3200 K for 4.5 ps, cooled it to 1400 K in 9 ps and then to 100 K, and relaxed it. r²SCAN at 500 eV (PAW, Γ point, dipole correction) then relaxed it for up to 12 steps, towards 0.12 eV/Å. Atoms tagged 0 stayed where the potentials put them, and those tagged 2 moved as one body. The undoped stacks' and crystalline oxides' values were calculated beforehand in the DFT code, with the same PAW files. A threshold shift is the vacuum step of a blank, which is the same stack with a layer of HfO₂, less this stack's.", "check_against_measurements": "This method missed its check: for six elements, differences between mean shifts were 0.32 V off, where 0.25 was allowed and predicting no change gives 0.44. That supports a large change's direction, and not its size. The other quantities are unchecked. No measured shift was compared for Be. No measured shift was compared for Ge.", "limits": "There is no silicon channel, gate metal or fixed charge, and the layer was put at the interface by hand. The potentials have no explicit long-range electrostatics. PET-MAD's energies favour large dipoles more than r²SCAN's do, so it probably exaggerates differences between layers. The slab's free faces can set its gap. The melt's height is fixed by an assumed volume for each oxide, which the added thickness mostly repeats.", "note": "This is one small glass. Its step scatters from glass to glass by 0.6 to 1.2 V, depending on the layer, so only the mean of many is a prediction. A state's shares are as the DFT code divides it among the atoms, and another division would give other shares.", "zero_of_the_shifts": "The blank only adds HfO₂ to HfO₂, which should shift nothing, yet its vacuum step lies 0.26 ± 0.05 V from that of the stack with no layer, for an unknown cause. So the zero of these shifts is unsure by about that much, and those from the blank were mostly more negative than the measured ones.", "threshold_shift_of_all_cells_V": {"mean": 0.095, "standard_error": 0.079, "cells": 124, "mean_from_the_stack_with_no_layer": 0.355}, "r2SCAN": {"vacuum_step_hafnia_less_silica_eV": -2.925, "slab_gap_eV": 3.052, "highest_filled_state_shares": {"O": 0.94, "Si": 0.04, "Hf": 0.0, "Ge": 0.0, "Be": 0.02}, "lowest_empty_state_shares": {"O": 0.44, "Si": 0.0, "Hf": 0.5, "Ge": 0.06, "Be": 0.0}, "threshold_shift_V": 1.586, "largest_force_left_eV_per_angstrom": 0.099, "dopants": {"Be": {"effective_coordination_number": 3.19, "oxygen_bond_angstrom": 1.574, "share_of_its_oxygens_on_Si": 0.53, "share_of_its_oxygens_on_Hf": 0.53}, "Ge": {"effective_coordination_number": 3.96, "oxygen_bond_angstrom": 1.767, "share_of_its_oxygens_on_Si": 0.12, "share_of_its_oxygens_on_Hf": 0.88}}, "Si_O_Si_bridges": 42, "oxygens_on_one_Si": 12, "O_O_bonds": 0}, "structure_from_the_learned_potentials": {"cell_angstrom": [10.5, 10.5, 28.0], "elements": "O Si O O O O Si O O O Si O O O Si O O Si O Si O Si O O O Si O Si Si O Si Si O O O O Si O O O O O Si O O O O O Si Si Si Si O O O O O O O O Si O O Si Si Si O O Si O Si O Hf O O O Hf Hf Hf O O O Hf Hf O O O Hf Hf O O Hf O O O O Hf O O Hf Hf Hf O O O O O O Hf O Hf O O O O O Hf O Hf Hf O Hf O Hf O O O O O O Hf O Hf O O O O O Hf Hf O O O O O Ge O Be Be O Be O Be O O O O Be O Be Ge O", "tags": "101011110110010110111010100010111101110000100001001010100100000101101100222222211122122112121111122112221122211121212121212121212211221212111211111111111111111111", "positions_angstrom": [[0.971, 3.383, 15.671], [9.276, 6.598, 8.846], [1.366, 9.868, 10.283], [2.996, 5.014, 5.129], [5.447, 2.27, 10.291], [7.456, 8.43, 11.894], [8.28, 2.443, 12.805], [10.015, 8.375, 11.599], [1.563, 6.036, 6.86], [8.713, 6.457, 10.36], [0.762, 9.397, 11.712], [9.256, 2.443, 7.414], [2.486, 1.594, 8.854], [3.028, 10.485, 14.409], [8.118, 1.306, 7.303], [6.234, 10.296, 10.628], [3.479, 5.992, 11.632], [5.619, 5.34, 8.4], [3.419, 0.828, 11.179], [2.669, 0.277, 9.863], [7.561, 3.867, 13.151], [3.418, 9.474, 7.383], [2.478, 3.8, 13.028], [8.483, 7.932, 8.328], [3.376, 7.922, 14.464], [4.455, 5.193, 5.832], [5.246, 6.572, 5.47], [1.819, 4.564, 6.197], [4.218, 9.336, 14.247], [4.248, 5.209, 7.49], [4.151, 2.308, 11.291], [1.422, 3.365, 10.167], [1.126, 4.812, 10.956], [0.825, 2.07, 10.86], [0.328, 7.123, 8.793], [5.184, 7.801, 10.838], [8.703, 7.417, 11.693], [3.097, 3.37, 10.548], [0.644, 3.569, 8.701], [4.739, 2.2, 7.546], [10.146, 8.079, 6.419], [4.772, 8.794, 6.808], [5.981, 9.016, 11.567], [6.522, 4.073, 7.881], [7.016, 1.912, 6.269], [3.622, 9.763, 8.986], [6.17, 6.789, 7.928], [4.755, 2.473, 12.78], [5.922, 2.996, 6.79], [5.887, 7.631, 6.555], [6.734, 1.299, 10.247], [8.675, 8.676, 6.902], [1.861, 8.704, 12.689], [8.685, 10.321, 6.951], [0.572, 0.182, 12.722], [0.257, 4.085, 6.094], [2.465, 3.141, 6.718], [8.566, 6.358, 12.926], [2.119, 8.528, 7.236], [7.323, 1.287, 8.717], [10.026, 3.853, 7.547], [3.101, 0.407, 6.65], [5.366, 3.873, 5.53], [5.02, 6.242, 11.246], [0.922, 7.451, 7.299], [7.283, 5.444, 13.374], [5.99, 5.87, 12.481], [9.201, 5.213, 7.947], [2.189, 5.121, 12.136], [5.417, 5.322, 9.976], [3.167, 1.871, 7.398], [7.318, 8.254, 6.065], [9.685, 2.426, 21.341], [8.33, 9.43, 22.802], [3.08, 5.926, 22.812], [8.33, 5.925, 22.803], [9.698, 5.925, 21.334], [7.028, 4.173, 22.44], [9.698, 9.427, 21.333], [8.839, 5.946, 19.221], [1.612, 6.042, 18.718], [3.44, 2.502, 15.151], [1.783, 7.676, 22.441], [7.035, 7.676, 22.433], [10.016, 7.56, 17.34], [8.272, 0.69, 20.851], [5.88, 2.428, 22.869], [0.18, 2.439, 17.133], [8.31, 7.834, 18.72], [3.022, 4.168, 20.86], [9.703, 0.572, 17.153], [1.775, 0.678, 22.448], [0.798, 9.293, 15.135], [4.281, 9.333, 19.135], [7.791, 1.353, 13.991], [6.588, 4.539, 17.644], [5.579, 9.394, 17.388], [0.628, 2.426, 22.871], [5.551, 4.174, 21.056], [5.39, 2.646, 17.577], [2.86, 4.256, 18.836], [4.446, 5.926, 21.339], [0.302, 4.174, 21.058], [5.89, 5.931, 22.861], [9.516, 9.444, 19.167], [9.505, 2.398, 19.141], [3.034, 7.678, 20.857], [5.55, 0.68, 21.057], [4.433, 2.427, 21.348], [1.677, 2.576, 18.595], [2.853, 0.748, 18.614], [4.138, 5.927, 19.283], [5.891, 9.425, 22.863], [4.425, 0.755, 17.399], [5.56, 7.678, 21.045], [7.021, 9.534, 18.856], [7.028, 0.679, 22.44], [6.933, 2.337, 18.857], [4.445, 9.428, 21.341], [0.429, 9.524, 16.948], [3.071, 2.429, 22.829], [3.093, 7.631, 18.782], [8.272, 4.167, 20.852], [8.298, 4.04, 18.625], [0.638, 5.93, 22.865], [4.135, 7.552, 17.035], [3.079, 9.429, 22.813], [4.117, 2.47, 19.249], [0.302, 0.68, 21.058], [3.02, 0.69, 20.862], [5.734, 5.917, 16.458], [5.288, 9.448, 15.437], [1.777, 4.173, 22.448], [8.322, 2.428, 22.82], [1.872, 9.297, 18.368], [0.312, 7.677, 21.048], [4.04, 4.139, 17.29], [8.285, 7.678, 20.847], [8.225, 0.691, 18.66], [2.485, 4.35, 14.895], [8.578, 2.801, 16.597], [0.638, 9.423, 22.864], [10.126, 4.536, 17.577], [6.933, 5.732, 14.944], [1.76, 6.158, 16.116], [0.475, 6.052, 17.316], [1.773, 0.856, 16.742], [2.798, 1.141, 15.477], [1.521, 9.89, 13.878], [7.807, 1.813, 11.37], [2.265, 7.467, 13.45], [9.843, 2.569, 12.947], [3.305, 6.936, 15.707], [1.714, 6.047, 13.424], [7.047, 0.546, 16.846], [6.765, 7.526, 17.36], [4.114, 5.628, 15.263], [0.307, 1.677, 12.212], [5.893, 2.598, 15.521], [4.743, 2.478, 14.281], [7.49, 1.799, 15.617], [5.067, 9.388, 12.873]]}, "structure_after_r2SCAN": {"cell_angstrom": [10.5, 10.5, 28.0], "elements": "O Si O O O O Si O O O Si O O O Si O O Si O Si O Si O O O Si O Si Si O Si Si O O O O Si O O O O O Si O O O O O Si Si Si Si O O O O O O O O Si O O Si Si Si O O Si O Si O Hf O O O Hf Hf Hf O O O Hf Hf O O O Hf Hf O O Hf O O O O Hf O O Hf Hf Hf O O O O O O Hf O Hf O O O O O Hf O Hf Hf O Hf O Hf O O O O O O Hf O Hf O O O O O Hf Hf O O O O O Ge O Be Be O Be O Be O O O O Be O Be Ge O", "tags": "101011110110010110111010100010111101110000100001001010100100000101101100222222211122122112121111122112221122211121212121212121212211221212111211111111111111111111", "positions_angstrom": [[0.857, 3.483, 15.506], [9.276, 6.598, 8.846], [1.289, 9.922, 10.178], [2.996, 5.014, 5.129], [5.391, 2.275, 10.23], [7.388, 8.439, 11.868], [8.221, 2.511, 12.732], [9.927, 8.42, 11.511], [1.563, 6.036, 6.86], [8.679, 6.446, 10.35], [0.666, 9.444, 11.588], [9.256, 2.443, 7.414], [2.486, 1.594, 8.854], [2.91, 10.561, 14.252], [8.118, 1.306, 7.303], [6.223, 10.328, 10.585], [3.435, 6.06, 11.554], [5.619, 5.34, 8.4], [3.367, 0.837, 11.159], [2.647, 0.276, 9.828], [7.507, 3.926, 13.12], [3.418, 9.474, 7.383], [2.434, 3.871, 12.934], [8.483, 7.932, 8.328], [3.284, 8.012, 14.32], [4.455, 5.193, 5.832], [5.246, 6.572, 5.47], [1.819, 4.564, 6.197], [4.115, 9.425, 14.1], [4.248, 5.209, 7.49], [4.1, 2.319, 11.225], [1.397, 3.396, 10.149], [1.082, 4.863, 10.882], [0.791, 2.12, 10.853], [0.328, 7.123, 8.793], [5.158, 7.823, 10.741], [8.639, 7.439, 11.65], [3.063, 3.4, 10.498], [0.644, 3.569, 8.701], [4.739, 2.2, 7.546], [10.146, 8.079, 6.419], [4.772, 8.794, 6.808], [5.935, 9.039, 11.482], [6.522, 4.073, 7.881], [7.016, 1.912, 6.269], [3.622, 9.763, 8.986], [6.17, 6.789, 7.928], [4.704, 2.515, 12.707], [5.922, 2.996, 6.79], [5.887, 7.631, 6.555], [6.694, 1.333, 10.205], [8.675, 8.676, 6.902], [1.791, 8.762, 12.539], [8.685, 10.321, 6.951], [0.454, 0.21, 12.62], [0.257, 4.085, 6.094], [2.465, 3.141, 6.718], [8.522, 6.41, 12.917], [2.119, 8.528, 7.236], [7.323, 1.287, 8.717], [10.026, 3.853, 7.547], [3.101, 0.407, 6.65], [5.366, 3.873, 5.53], [4.987, 6.278, 11.189], [0.922, 7.451, 7.299], [7.225, 5.503, 13.334], [5.931, 5.935, 12.453], [9.201, 5.213, 7.947], [2.144, 5.193, 12.042], [5.414, 5.308, 9.976], [3.167, 1.871, 7.398], [7.318, 8.254, 6.065], [9.532, 2.528, 21.142], [8.177, 9.532, 22.602], [2.926, 6.028, 22.612], [8.176, 6.028, 22.604], [9.544, 6.027, 21.135], [6.875, 4.276, 22.241], [9.544, 9.53, 21.133], [8.724, 6.043, 19.031], [1.458, 6.147, 18.557], [3.341, 2.57, 15.061], [1.63, 7.778, 22.242], [6.881, 7.779, 22.233], [9.883, 7.651, 17.154], [8.118, 0.792, 20.652], [5.727, 2.53, 22.67], [0.046, 2.537, 16.939], [8.176, 7.92, 18.523], [2.868, 4.271, 20.661], [9.563, 0.671, 16.939], [1.622, 0.78, 22.249], [0.7, 9.333, 14.986], [4.144, 9.412, 18.964], [7.712, 1.385, 13.876], [6.442, 4.621, 17.53], [5.452, 9.48, 17.237], [0.474, 2.528, 22.671], [5.397, 4.276, 20.857], [5.275, 2.736, 17.424], [2.723, 4.366, 18.632], [4.292, 6.029, 21.139], [0.148, 4.276, 20.859], [5.736, 6.034, 22.662], [9.388, 9.54, 18.962], [9.38, 2.49, 18.956], [2.881, 7.781, 20.658], [5.396, 0.782, 20.857], [4.28, 2.53, 21.148], [1.547, 2.685, 18.394], [2.706, 0.852, 18.415], [3.998, 6.031, 19.086], [5.738, 9.527, 22.663], [4.293, 0.841, 17.253], [5.407, 7.78, 20.845], [6.898, 9.63, 18.692], [6.875, 0.781, 22.241], [6.807, 2.417, 18.698], [4.292, 9.53, 21.141], [0.283, 9.619, 16.768], [2.918, 2.531, 22.63], [2.938, 7.736, 18.585], [8.119, 4.27, 20.653], [8.173, 4.134, 18.427], [0.485, 6.032, 22.666], [3.997, 7.653, 16.868], [2.926, 9.532, 22.613], [3.975, 2.59, 19.059], [0.148, 0.783, 20.858], [2.867, 0.792, 20.663], [5.575, 5.993, 16.343], [5.169, 9.57, 15.299], [1.623, 4.276, 22.248], [8.168, 2.53, 22.621], [1.733, 9.399, 18.184], [0.159, 7.779, 20.849], [3.929, 4.261, 17.104], [8.132, 7.781, 20.648], [8.1, 0.782, 18.465], [2.401, 4.438, 14.778], [8.433, 2.91, 16.452], [0.484, 9.526, 22.665], [10.0, 4.636, 17.384], [6.846, 5.787, 14.898], [1.668, 6.248, 15.98], [0.346, 6.15, 17.133], [1.637, 0.94, 16.56], [2.669, 1.216, 15.308], [1.424, 9.924, 13.732], [7.764, 1.9, 11.299], [2.201, 7.532, 13.296], [9.781, 2.614, 12.915], [3.198, 7.031, 15.546], [1.634, 6.121, 13.309], [6.914, 0.636, 16.691], [6.613, 7.61, 17.219], [4.015, 5.738, 15.099], [0.222, 1.717, 12.161], [5.787, 2.688, 15.384], [4.639, 2.544, 14.19], [7.371, 1.878, 15.47], [4.987, 9.431, 12.752]]}, "run_times": ["melt and quench of 2 cells with the learned potential PET-MAD, 64 runs (162 atoms): 2,275 to 5,627 s each on 4 vCPUs (AMD EPYC, Intel Xeon).", "r²SCAN relaxation, 128 runs (162 atoms): 109 to 960 s each on 16 vCPUs (AMD EPYC, Intel Xeon).", "HSE06 single point, 4 runs (162 atoms): 334 to 816 s each on 16 vCPUs (AMD EPYC, Intel Xeon)."]}